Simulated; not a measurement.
{"material": "amorphous Al₆₅Si₃₅ oxynitride with 50% N", "nominal_atomic_percent": {"Al": 27.78, "N": 28.63, "O": 28.63, "Si": 14.96}, "how_its_cells_were_made": "The learned potential PET-MAD-S 1.6 cooled 6 melts of about 101 atoms (starting temperature 3400 to 4200 K) at 75 to 93 K/ps, with its pressure corrected to DFT's, to 45% of their starting temperature, and then to 300 K in a few ps. VASP, in r²SCAN+rVV10 without spin, then relaxed each glass's atoms and volume at 0 K. Springs kept the hot anions from pairing. So fast a quench leaves more disorder than a real glass has, and the composition may really crystallise or unmix.", "cell": "Number 6 of 6. One cell's values scatter about the glass's.", "atoms_in_the_cell": {"Al": 28, "N": 30, "O": 29, "Si": 16}, "structure": {"method": "A learned potential's quench, last relaxed in r²SCAN+rVV10 by our DFT code.", "cubic_cell_side_angstrom": 10.425, "positions_angstrom": {"Al": [[0.03, 2.35, 4.89], [9.16, 4.71, 4.53], [8.88, 3.45, 10.25], [7.31, 7.09, 3.43], [2.05, 0.67, 5.32], [7.99, 7.27, 9.35], [5.18, 8.34, 5.6], [5.43, 1.12, 1.72], [7.96, 2.1, 3.6], [7.45, 8.97, 0.88], [5.41, 2.53, 4.13], [10.17, 8.01, 1.01], [0.05, 4.45, 7.46], [7.29, 4.71, 7.73], [6.8, 0.58, 6.18], [2.28, 7.95, 0.75], [0.38, 3.31, 1.98], [4.12, 4.01, 6.58], [4.4, 1.3, 6.99], [5.09, 6.64, 7.93], [1.02, 0.34, 7.85], [8.77, 9.48, 8.15], [5.94, 9.47, 8.38], [1.11, 8.29, 4.0], [6.07, 1.87, 9.46], [4.92, 4.95, 2.65], [3.5, 9.92, 2.97], [9.3, 0.81, 0.05]], "N": [[9.3, 9.76, 1.3], [5.86, 9.87, 1.05], [1.36, 8.92, 7.72], [0.87, 7.81, 10.08], [1.95, 2.4, 4.52], [8.64, 5.9, 3.19], [2.88, 0.29, 6.92], [2.95, 10.01, 1.09], [4.18, 9.21, 8.98], [7.47, 9.06, 9.39], [4.88, 4.79, 0.73], [5.51, 5.15, 6.81], [3.59, 7.65, 6.66], [0.28, 0.77, 5.98], [0.15, 4.11, 5.65], [6.67, 6.07, 9.04], [8.83, 0.57, 3.93], [8.27, 9.94, 6.49], [1.32, 4.64, 3.17], [4.21, 1.12, 3.23], [5.99, 0.89, 7.88], [7.99, 4.97, 5.99], [4.55, 1.69, 0.19], [2.76, 4.96, 5.85], [9.45, 3.11, 3.48], [1.17, 7.58, 2.32], [3.59, 6.2, 3.11], [8.54, 7.13, 0.7], [4.11, 7.79, 0.9], [2.0, 2.19, 1.71]], "O": [[9.94, 4.67, 0.98], [6.02, 4.48, 4.1], [10.04, 2.31, 0.57], [6.35, 3.62, 9.04], [5.37, 10.1, 5.66], [0.98, 3.04, 7.97], [9.01, 4.27, 8.57], [9.38, 7.7, 8.21], [9.89, 8.92, 4.25], [1.08, 6.19, 7.64], [6.94, 1.98, 5.07], [9.92, 0.23, 8.88], [7.63, 8.72, 2.88], [6.0, 6.61, 2.37], [2.1, 9.78, 4.1], [1.29, 7.11, 5.2], [3.79, 5.95, 8.94], [3.67, 2.83, 7.9], [6.34, 7.0, 4.92], [6.54, 2.2, 2.58], [2.31, 5.9, 0.84], [2.5, 3.92, 9.94], [7.81, 1.81, 10.12], [7.59, 4.54, 0.72], [6.0, 8.08, 7.26], [2.07, 1.32, 9.45], [4.06, 3.52, 3.21], [4.56, 2.54, 5.71], [4.56, 8.61, 3.6]], "Si": [[1.67, 4.19, 4.79], [4.55, 7.4, 2.46], [8.95, 9.67, 2.97], [2.29, 6.53, 6.31], [2.9, 1.26, 0.54], [4.41, 9.34, 0.28], [9.42, 10.26, 5.35], [2.04, 5.99, 2.49], [2.32, 2.83, 8.81], [0.61, 7.63, 8.48], [8.7, 5.62, 1.53], [3.07, 9.08, 7.63], [3.45, 5.19, 10.32], [2.97, 2.32, 3.07], [6.45, 5.37, 5.43], [6.23, 4.86, 10.18]]}}, "density": {"method": "The volume that VASP's r²SCAN+rVV10 gave after the learned potential's quench.", "known_error": "It was 4% from the measured density (root mean square) in 45 oxide glasses and dense films.", "g_per_cm3": 3.06}, "thermal_conductivity": {"method": "Calculated by the harmonic theory of Allen and Feldman, in r²SCAN+rVV10 without spin, by our plane-wave PAW DFT code. That relaxed the cell's atoms again at its volume, to 0.003 eV/Å, and found its force constants by perturbation theory, at 500 eV and Γ. They were interpolated to 4×4×4 wavevectors, with the long-ranged forces of the Born charges. A mode's diffusivity sums its couplings to the others by the heat flux, and we gave that sum's delta function a Gaussian's standard deviation of 1.6 meV, which is four spacings of the lower half of the modes. The modes have Bose–Einstein statistics, and the structure is frozen at every temperature. Anharmonicity, the long free paths of sound waves, any electrons' heat and a film's interfaces are left out.", "known_error": "It usually reads low, and it failed its check on films. For about 55 bulk oxide glasses at room temperature, it gave a median 0.8 of the measured value, and 0.65 to 1.1 for eight in ten. About a quarter of those were measured as diffusivities, which we multiplied by our own heat capacities. For 19 oxide and nitride films the median was 0.8 too, but that range was 0.5 to 1.6, and it predicted the changes between one laboratory's films no better than assuming none. In–Zn and In–Ga–Zn oxides read 0.45 to 0.75, and no oxide of Hf or Zr could be checked. Other temperatures are nearly unchecked, and the cold values can be much lower still, as Si₃N₄'s was at 100 K.", "cautions": ["Some of these results are doubtful; see the notes after them."], "at_300_k_w_per_m_k": 1.38, "along_x_y_and_z_at_300_k_w_per_m_k": [1.32, 1.34, 1.46], "by_temperature_w_per_m_k": {"100 K": 0.525, "150 K": 0.834, "200 K": 1.07, "250 K": 1.25, "300 K": 1.38, "400 K": 1.55, "500 K": 1.64, "600 K": 1.71}, "notes_on_the_results": {"cautions": ["In this cell, halving or doubling the Gaussian changes the value at 100 K by 15%."]}}, "dielectric_response": {"method": "Perturbation theory in r²SCAN+rVV10 by our DFT code, on a shifted 2×2×2 mesh, with the ions' part from the harmonic modes at Γ. One soft mode can dominate that part in a cell.", "known_error": "These weren't themselves checked against measurements. In 356 oxide cells both constants were a median 2% above those of a method in VASP, whose static constant erred by about 25% against measured oxides. That one was 1.6 to 1.8 times too high for five of nine films with much La or Zr, and only 0.4 to 0.6 of the four highest measured constants, those of Nb₂O₅, SrTa₂O₆, LaLuO₃ and a bismuth borate.", "electronic_dielectric_constant": 3.47, "static_dielectric_constant": 8.84, "mean_born_charges_e": {"Al": 2.76, "N": -2.3, "O": -2.0, "Si": 3.1}}, "run_times": ["r²SCAN+rVV10 relaxation, perturbation theory with a field and Allen–Feldman sums in our DFT code (103 atoms): 357 s on 16 vCPUs (AMD EPYC)."]}